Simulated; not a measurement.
{"formula": "Ta4Fe3", "space_group": "P6/mmm", "property": "Bader charges", "method": {"name": "r²SCAN, with Bader's analysis of the density", "program": "our DFT code", "known_error": "In our tests on over 100 crystals, our DFT code's and VASP's mean charges of an element differed by 0.01 e in the median, and by about 0.3 e at most, in perchlorates, where our DFT code's match a calculation with all the electrons."}, "notes": ["Sites are numbered by element in the order of the structure's list, and are given only where an element's atoms differ by 0.05 e or more.", "A Bader charge is not an oxidation state: in a salt it's usually smaller, and in an alloy it also counts how the atoms share the space.", "Our own script averages the atoms' charges, and gives any maximum of the density on a bond between two like atoms of a non-metal or metalloid to those atoms.", "Electrons between the atoms, as in an electride, count as an atom's unless the density has a maximum there.", "The values leave out spin–orbit coupling.", "The remaining notes are on the crystal's structure and ground state.", "r²SCAN puts the magnetic metals Cr, Fe and Co too low in energy beside many of their compounds, so one that has been made can seem unstable, most of all where that element is among its competing phases.", "r²SCAN can give a metal moments that are too large, or that the real one lacks, and can choose the wrong order."], "structure": {"cell": {"a": 4.879, "c": 5.085}, "sites": [["Ta", "2c", "1/3", "2/3", 0], ["Ta", "2e", 0, 0, 0.2481], ["Fe", "3g", 0.5, 0, 0.5]], "relaxed_in": "r²SCAN", "starting_structure": "a calculated one, made by putting other elements into a structure from the Materials Project or the Crystallography Open Database and relaxing it with the learned potential PET-OMat"}, "values": {"mean_charges_e": {"Ta": 0.45, "Fe": -0.6}, "charges_of_unlike_sites_e": {"Ta1": 0.43, "Ta2": 0.48}, "mean_basin_volumes_Å3": {"Ta": 16.0, "Fe": 13.6}}, "ground_state": {"method": "r²SCAN", "program": "our DFT code", "energy_above_hull_meV_per_atom": 17, "magnetic_order": "ferromagnetic"}, "run_times": {"this_property": ["Our DFT code, r²SCAN single point with Bader charges (7 atoms, 10×10×10 k-mesh, spin-polarised): 59 s on 4 vCPUs (AMD EPYC)."]}}